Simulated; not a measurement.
{"material": "amorphous Ga₄₄In₂₈Zn₁₇Sn₁₁ oxide", "family": "amorphous oxide semiconductors", "design": {"base": "Ga", "second": "In", "second_percent": 28, "third": "Zn", "third_percent": 17, "fourth": "Sn", "fourth_percent": 11}, "nominal_atomic_percent": {"Ga": 17.81, "In": 11.34, "O": 59.51, "Sn": 4.45, "Zn": 6.88}, "method": "One cell of this glass, which learned potentials quenched from the melt and DFT then relaxed. One cell's values scatter about the glass's. Springs kept the hot anions from pairing. So fast a quench leaves more disorder than a real glass has, and the composition may really crystallise or unmix. VASP then calculated the cells in r²SCAN+rVV10 at one k-point, without spin. A cell counts as relaxed if no force is over 0.15 eV/Å. A learned potential proposes how the ions follow a strain or a field, and directions in which it slides are pinned. That can leave one cell's modulus a fifth too high. The moduli are Voigt's averages, an upper bound. Neighbours are counted within 1.32 times the cation's usual distance to its three nearest anions, and their means are over the cations. The mean bond length averages each kind of bond's median. The formation energy is from the elements' crystals and molecules, whose runs had their own cutoff and k-meshes, with no correction. The electrons' responses are plain r²SCAN's. ε∞ is from our DFT code, by perturbation theory on a 3×3×3 mesh, with the cells as VASP had relaxed them. The ions' part of κ is VASP's, with Born charges from a finite field at one k-point. The spectrum is VASP's, of independent electrons on a 3×3×3 mesh, with the empty bands raised by HSE06's shift. Tauc's line is fitted where α is 30,000 to 200,000 per cm, and no gap is given where it ends well below the cells' lowest transitions. The index is at 633 nm, from our DFT code's ε∞, with that spectrum's dispersion.", "check_against_measurements": {"summary": "Against measurements on dense films and bulk glasses of oxides and oxynitrides, this method's mean error, and its root-mean-square error in a change, were: density 1% low and 5% (45 cases); Young's modulus 18% low and 21% (29 cases); index 1% high and 3% (34 cases); dielectric constant κ 3% low and 37% (76 cases); Tauc gap 13% low and 23% (31 cases, and 1 with no value). Over amorphous materials of all sorts, they were 1% high and 2% for 50 bond lengths, and 1% high and 13% for 53 coordination numbers. No formation energy or thermal conductivity was compared. Those cases had ε∞ from VASP's finite field at one k-point, so the index and κ with our DFT code's ε∞ haven't been compared with measurements.", "properties": {"density": {"bar": "met", "least_change_taken_as_resolved": "12%"}, "Young's modulus": {"bar": "missed, with an error in a change of 21% (23% among films), against a bar of 11% and 64% for predicting no change", "least_change_taken_as_resolved": "26%"}, "refractive index": {"bar": "missed, with an error in a change of 4.1% among films, against a bar of 3.5% and 19% for predicting no change", "least_change_taken_as_resolved": "7%"}, "dielectric constant κ": {"bar": "missed, with an error in a change of 37% (45% among films), against a bar of 15% and 90% for predicting no change", "least_change_taken_as_resolved": "57%"}, "mean bond length": {"bar": "missed, with an error in a change of 2.7% among films, against a bar of 2% and 22% for predicting no change", "least_change_taken_as_resolved": "4%"}, "mean coordination number": {"bar": "missed, with an error in a change of 13% (15% among films), against a bar of 10% and 69% for predicting no change", "least_change_taken_as_resolved": "17%"}}}, "atoms_in_the_cell": {"Ga": 17, "In": 11, "O": 59, "Sn": 5, "Zn": 7}, "density_g_per_cm3": 6.112, "youngs_modulus_gpa": 121.248, "mean_coordination": 5.15, "mean_bond_length_angstrom": 2.035, "formation_energy_ev_per_atom": -1.839, "static_dielectric_constant": 15.627, "refractive_index": 2.074, "bulk_modulus_gpa": 111.917, "shear_modulus_gpa": 45.947, "electronic_dielectric_constant": 4.113, "hse06_gap_between_levels_at_gamma_ev": 2.74, "failures": [], "structure_from_the_learned_potential": {"cubic_cell_side_angstrom": 10.691, "positions_angstrom": {"Ga": [[7.614, 6.949, 6.234], [2.174, 4.114, 4.412], [10.097, 9.325, 3.879], [9.108, 7.444, 1.644], [7.022, 10.298, 4.001], [3.932, 9.785, 0.271], [10.63, 4.402, 1.745], [8.157, 2.321, 2.269], [3.53, 3.935, 9.665], [4.744, 5.956, 4.985], [3.967, 10.141, 3.215], [7.871, 2.288, 5.526], [3.037, 6.117, 7.571], [6.113, 1.894, 10.337], [2.493, 8.812, 8.346], [8.204, 2.221, 8.56], [0.75, 5.969, 9.813]], "In": [[3.102, 5.788, 1.833], [5.594, 7.22, 8.999], [7.329, 9.968, 7.385], [6.087, 4.126, 7.733], [1.031, 8.815, 0.492], [6.379, 4.847, 0.527], [7.994, 5.196, 3.735], [3.561, 0.975, 8.521], [10.008, 4.345, 6.35], [0.132, 7.866, 6.964], [0.574, 2.013, 10.568]], "O": [[7.634, 4.057, 2.045], [10.039, 2.602, 1.898], [5.037, 5.126, 9.488], [2.136, 2.366, 9.186], [2.973, 10.099, 4.773], [7.637, 1.354, 3.775], [9.701, 5.773, 2.489], [6.57, 5.959, 5.065], [4.414, 5.285, 6.705], [1.904, 2.346, 4.122], [3.595, 7.36, 8.839], [4.754, 2.659, 8.869], [5.714, 9.5, 2.874], [5.396, 8.795, 10.562], [3.07, 3.955, 0.787], [3.187, 1.807, 6.503], [1.787, 6.783, 0.558], [5.076, 6.348, 1.573], [5.495, 3.001, 1.062], [10.535, 10.595, 0.509], [1.317, 5.0, 2.98], [0.398, 2.232, 6.607], [3.071, 9.327, 1.832], [1.943, 1.472, 1.396], [8.803, 8.12, 7.089], [8.328, 3.457, 7.219], [0.285, 4.265, 10.663], [4.194, 7.689, 4.726], [0.217, 0.239, 4.171], [3.772, 4.887, 3.822], [9.857, 6.993, 10.67], [0.952, 10.13, 6.97], [7.202, 3.38, 9.653], [10.232, 5.921, 8.196], [7.137, 6.748, 10.457], [2.188, 4.936, 8.708], [9.675, 1.367, 9.276], [7.552, 6.961, 2.57], [5.948, 10.591, 5.529], [6.194, 8.224, 7.093], [8.385, 9.191, 4.441], [9.256, 6.104, 5.357], [10.563, 8.409, 2.323], [8.469, 0.877, 6.716], [0.476, 8.066, 4.833], [2.469, 9.962, 9.877], [2.182, 7.524, 6.743], [0.866, 8.053, 9.017], [6.133, 2.859, 5.968], [6.996, 0.773, 9.018], [7.601, 1.244, 0.852], [4.507, 0.852, 0.147], [8.975, 3.486, 4.611], [1.43, 4.747, 5.98], [8.048, 9.066, 1.256], [8.322, 9.142, 9.19], [4.388, 1.279, 3.285], [7.269, 6.031, 7.898], [3.87, 9.868, 7.621]], "Sn": [[3.773, 2.198, 1.61], [6.263, 8.025, 1.519], [8.676, 7.07, 9.055], [1.644, 0.836, 5.54], [8.616, 10.487, 10.615]], "Zn": [[0.655, 1.503, 2.83], [10.273, 0.674, 7.498], [2.38, 8.213, 4.9], [4.823, 1.625, 5.316], [0.096, 6.415, 3.947], [4.729, 9.1, 6.036], [1.866, 3.268, 7.394]]}}, "structure_relaxed_by_dft": {"cubic_cell_side_angstrom": 10.648, "positions_angstrom": {"Ga": [[7.601, 6.986, 6.229], [2.173, 4.101, 4.398], [10.032, 9.255, 3.941], [9.043, 7.402, 1.656], [6.993, 10.213, 4.007], [3.857, 9.731, 0.205], [10.589, 4.341, 1.719], [8.095, 2.297, 2.244], [3.531, 3.952, 9.644], [4.755, 5.937, 4.961], [3.935, 10.102, 3.172], [7.831, 2.245, 5.484], [3.117, 6.165, 7.603], [6.054, 1.905, 10.26], [2.345, 8.869, 8.198], [8.179, 2.235, 8.542], [0.765, 5.923, 9.759]], "In": [[3.101, 5.785, 1.841], [5.585, 7.264, 8.983], [7.27, 9.978, 7.351], [6.09, 4.15, 7.682], [1.008, 8.728, 0.483], [6.368, 4.844, 0.522], [7.98, 5.174, 3.744], [3.568, 1.011, 8.44], [9.976, 4.22, 6.298], [0.118, 7.329, 6.831], [0.584, 1.974, 10.504]], "O": [[7.542, 4.027, 2.08], [9.977, 2.546, 1.856], [5.01, 5.175, 9.46], [2.149, 2.37, 9.153], [2.97, 10.084, 4.754], [7.639, 1.293, 3.747], [9.632, 5.704, 2.451], [6.584, 5.933, 5.083], [4.427, 5.278, 6.687], [1.862, 2.338, 4.08], [3.581, 7.462, 8.821], [4.754, 2.705, 8.804], [5.681, 9.456, 2.881], [5.386, 8.799, 10.537], [3.014, 3.953, 0.798], [3.199, 1.891, 6.449], [1.784, 6.738, 0.559], [5.056, 6.334, 1.575], [5.432, 3.01, 1.021], [10.485, 10.508, 0.547], [1.321, 4.979, 2.949], [0.397, 2.256, 6.62], [3.041, 9.248, 1.804], [1.919, 1.429, 1.389], [8.861, 8.079, 7.131], [8.256, 3.438, 7.175], [0.27, 4.221, 10.588], [4.201, 7.67, 4.673], [0.202, 0.218, 4.219], [3.781, 4.856, 3.804], [9.835, 7.021, 10.644], [1.145, 10.204, 7.054], [7.198, 3.411, 9.639], [10.137, 5.736, 8.208], [7.137, 6.747, 10.463], [2.203, 4.955, 8.67], [9.622, 1.323, 9.258], [7.502, 6.943, 2.624], [5.928, 10.583, 5.523], [6.193, 8.214, 7.031], [8.316, 9.07, 4.525], [9.302, 6.077, 5.398], [10.52, 8.327, 2.375], [8.492, 0.848, 6.659], [0.497, 8.003, 4.834], [2.351, 9.908, 9.823], [2.202, 7.484, 6.687], [0.807, 7.906, 8.893], [6.11, 2.893, 5.88], [6.904, 0.835, 8.896], [7.518, 1.226, 0.823], [4.433, 0.856, 0.093], [8.952, 3.446, 4.565], [1.409, 4.762, 5.947], [8.015, 9.054, 1.326], [8.163, 9.124, 9.188], [4.37, 1.285, 3.252], [7.239, 6.044, 7.897], [3.905, 9.848, 7.622]], "Sn": [[3.729, 2.195, 1.592], [6.227, 7.999, 1.534], [8.661, 7.081, 9.031], [1.663, 0.874, 5.535], [8.578, 10.43, 10.608]], "Zn": [[0.609, 1.427, 2.812], [10.266, 0.625, 7.489], [2.387, 8.206, 4.869], [4.803, 1.665, 5.24], [0.17, 6.436, 3.785], [4.696, 9.095, 6.007], [1.887, 3.317, 7.378]]}}, "run_times": ["r²SCAN response to a field in our DFT code, 4 runs (99 to 101 atoms): 26 to 33 s each on one H100."]}